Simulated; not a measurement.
{"formula": "GaAl2N3", "space_group": "Cm", "property": "electronic permittivity and Born charges", "method": {"name": "HSE06 perturbation theory, with the ions held, on the structure from r²SCAN", "program": "dft", "known_error": "In our tests of HSE06 on 19 crystals without moments, the electronic permittivity was typically 2% from the measured one, and at worst 35% too low."}, "notes": ["The indices and the reflectance, at normal incidence, hold well below the gap and above the vibrations, and the polarisability is by Clausius and Mossotti's relation. A single permittivity is a mean over directions, and the single index and the reflectance follow from the mean electronic permittivity. The principal indices are listed lowest first, and the birefringence is their spread.", "Tensors have x along a and y in the plane of a and b, and a Born tensor is that of the atom at its site's listed position, with a row for each direction of the field. An element's sites are numbered in the structure's order.", "The structure's stability wasn't tested in HSE06.", "The remaining notes are on the crystal's structure and ground state.", "The gap in r²SCAN is typically 20 to 30% too narrow, by our tests."], "structure": {"cell": {"a": 11.475, "b": 3.131, "c": 7.413, "beta": 104.81}, "sites": [["Ga", "2a", 0, 0, 0], ["Ga", "2a", 0.3325, 0, 0.6641], ["Al", "2a", 0.0556, 0, 0.6086], ["Al", "2a", 0.3866, 0, 0.2773], ["Al", "2a", 0.6655, 0, 0.3324], ["Al", "2a", 0.7208, 0, 0.945], ["N", "2a", 0.1282, 0, 0.8691], ["N", "2a", 0.1784, 0, 0.4784], ["N", "2a", 0.4621, 0, 0.5367], ["N", "2a", 0.5144, 0, 0.1574], ["N", "2a", 0.7913, 0, 0.2067], ["N", "2a", 0.8451, 0, 0.8202]], "relaxed_in": "r²SCAN", "starting_structure": "a calculated one from the Materials Project"}, "values": {"electronic_permittivity": 4.45, "refractive_index": 2.11, "principal_refractive_indices": [2.096, 2.097, 2.133], "birefringence": 0.038, "reflectance_below_the_gap": 0.127, "electronic_polarisability_Å3_per_formula_unit": 8.22, "electronic_permittivity_tensor": [[4.51, 0, -0.07], [0, 4.4, 0], [-0.07, 0, 4.43]], "born_charges_e": [{"site": "Ga1", "mean": 2.61, "tensor": [[2.62, 0, -0.03], [0, 2.64, 0], [0.06, 0, 2.57]]}, {"site": "Ga2", "mean": 2.61, "tensor": [[2.65, 0, 0.01], [0, 2.63, 0], [-0.09, 0, 2.56]]}, {"site": "Al1", "mean": 2.61, "tensor": [[2.72, 0, -0.14], [0, 2.55, 0], [0.01, 0, 2.55]]}, {"site": "Al2", "mean": 2.64, "tensor": [[2.69, 0, -0.14], [0, 2.53, 0], [-0.16, 0, 2.7]]}, {"site": "Al3", "mean": 2.62, "tensor": [[2.6, 0, -0.02], [0, 2.52, 0], [-0.01, 0, 2.72]]}, {"site": "Al4", "mean": 2.6, "tensor": [[2.77, 0, -0.03], [0, 2.52, 0], [-0.16, 0, 2.51]]}, {"site": "N1", "mean": -2.57, "tensor": [[-2.69, 0, 0.09], [0, -2.5, 0], [0.08, 0, -2.51]]}, {"site": "N2", "mean": -2.65, "tensor": [[-2.75, 0, 0.01], [0, -2.52, 0], [0, 0, -2.68]]}, {"site": "N3", "mean": -2.59, "tensor": [[-2.71, 0, 0.12], [0, -2.5, 0], [0.07, 0, -2.57]]}, {"site": "N4", "mean": -2.66, "tensor": [[-2.61, 0, 0.06], [0, -2.69, 0], [0.04, 0, -2.68]]}, {"site": "N5", "mean": -2.58, "tensor": [[-2.6, 0, 0.05], [0, -2.53, 0], [0.1, 0, -2.6]]}, {"site": "N6", "mean": -2.63, "tensor": [[-2.68, 0, 0.02], [0, -2.65, 0], [0.06, 0, -2.57]]}]}, "measured": ["Measured on Al2GaN3 (alloy, P63mc): refractive index 2.174 (film, in the basal plane, prism coupling at 632.8 nm).", "Measured on Al2GaN3 (alloy, P63mc): refractive index 2.211 (film, along c, prism coupling at 632.8 nm)."], "ground_state": {"method": "r²SCAN", "program": "dft", "energy_above_hull_meV_per_atom": 6, "magnetic_order": "none"}, "run_times": {"this_property": ["HSE06 single point (12 atoms, 25 k-points): 12 s on 16 vCPUs (AMD EPYC).", "HSE06 DFPT permittivity and Born charges with their ground state (12 atoms, 25 k-points): 4.5 min on 16 vCPUs (AMD EPYC).", "HSE06 DFPT permittivity and Born charges with their ground state (12 atoms, 80 k-points): 4.0 min on 32 vCPUs (AMD EPYC).", "Together these used 3.4 vCPU-hours."]}}